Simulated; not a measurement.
{"formula": "NdCoGe3", "space_group": "I4mm", "property": "relaxed structure and formation energy", "method": {"name": "r²SCAN", "program": "our DFT code", "known_error": "On compounds of trivalent lanthanides with 4f in the core in our tests, it missed measured volumes by 1.5% and five formation enthalpies by 0.1 eV per atom on average. Its competing phases and elements may have used one too. Put on one zero, their energies agreed within 0.13 meV per atom in nine of ten, but about one magnetic run in fifty ended in another state."}, "notes": ["A learned potential took the relaxation's first steps, and DFT finished it. No distortion of lower symmetry was looked for, except any that an order of spins or orbitals brings, so the crystal may be unstable against one.", "The hull is built from a list of measured and predicted phases of these elements, in the same method. Most of those were relaxed by a learned potential and then loosely by DFT, which in a few left the potential's cell as it was.", "The states at the Fermi level are averaged over about 0.1 eV.", "A label such as Ge1 counts that element's sites, in the structure's order.", "The formation energy is relative to double hcp Nd, ferromagnetic fcc Co (lower in r²SCAN than its usual form) and diamond Ge.", "Nd is calculated as trivalent, with its 4f electrons held in the core, so their moment and levels are left out. Its PAW file is pslibrary's, regenerated with an added f projector that was set by agreement with VASP.", "Holding 4f in the core leaves false steps in formation energy from one lanthanide to the next. The energy above the hull mostly cancels these steps. r²SCAN puts the magnetic metals Cr, Fe and Co too low in energy beside many of their compounds, so one that has been made can seem unstable, most of all where that element is among its competing phases. In our tests, the formation energies of CoSb, Co₂P, Zr₂Co, HfCo₂, FeGe, FeSi and Cr₃Si lay about 0.1 to 0.2 eV per atom above measured ones, but those of Pt's alloys with Cr or Fe (CrPt₃, FePt, FePt₃ and Fe₃Pt) lay about as far below. A frozen 4f shell overstates the lanthanides' contraction. In our r²SCAN tests against measured cells, insulators' volumes were typically 2% too large with Pr or Nd and 1 to 2% too small with Dy to Tm, against 0.5% too large with Y, La or Lu."], "caution": "Some of these results are doubtful; see the notes after them.", "values": {"formation_energy_eV_per_atom": -0.524, "energy_above_hull_meV_per_atom": 0, "band_gap_eV": 0.0, "states_at_fermi_level_per_eV_per_atom": 0.33, "unenhanced_sommerfeld_coefficient_mJ_per_K2_per_mol_of_atoms": 0.79, "density_g_per_cm3": 7.72, "volume_Å3_per_atom": 18.11, "magnetic_order_without_4f_moments": "none", "dimensions_of_bonding": 3, "is_polar": true, "nearest_neighbours_Å": {"Co–Ge": 2.27, "Nd–Ge": 3.1}, "neighbours": {"Nd": "12 Ge (4 at 3.10, 4 at 3.19 and 4 at 3.33 Å) and 5 Co (1 at 3.27 and 4 at 3.45 Å)", "Co": "5 Ge (1 at 2.27 and 4 at 2.33 Å) and 5 Nd (1 at 3.27 and 4 at 3.45 Å)", "Ge1": "1 Co at 2.27 Å, 4 Ge at 2.76 Å and 4 Nd at 3.10 Å", "Ge2": "2 Co at 2.33 Å (134° apart), 6 Ge (2 at 2.76 and 4 at 3.04 Å) and 4 Nd (2 at 3.19 and 2 at 3.33 Å)"}, "lowest_mixture_of_other_formulas": [{"formula": "NdCoGe2", "space_group": "Cmcm", "share_of_atoms": 0.8, "formation_energy_eV_per_atom": -0.638, "structure_is_from": "the Materials Project"}, {"formula": "Ge", "share_of_atoms": 0.2}], "energy_above_that_mixture_meV_per_atom": -14}, "structure": {"cell": {"a": 4.297, "c": 9.807}, "sites": [["Nd", "2a", 0, 0, 0], ["Co", "2a", 0, 0, 0.3333], ["Ge", "2a", 0, 0, 0.5647], ["Ge", "4b", 0, 0.5, 0.2409]], "relaxed_in": "r²SCAN", "before_relaxation": {"source": "a calculated one from the Materials Project", "space_group": "I4mm", "cell": {"a": 4.291, "c": 9.818}, "sites": [["Nd", "2a", 0, 0, 0], ["Co", "2a", 0, 0, 0.3335], ["Ge", "2a", 0, 0, 0.5646], ["Ge", "4b", 0, 0.5, 0.2411]]}}, "measured": ["The measured magnetic order of its Nd atoms is antiferromagnetic, incommensurate, with k = (0.494, 0.0044, 0.385), at 1.8 K, by neutron diffraction, on a single crystal and a powder (Rai et al., arXiv:2012.10499, 2020). The calculation holds the 4f electrons of Nd in the core, and so leaves out their moments.", "The measured Néel temperature of its Nd atoms is 3.7 K, by heat capacity and susceptibility, on a single crystal (Rai et al., arXiv:2012.10499, 2020). The calculation holds the 4f electrons of Nd in the core, and so leaves out their moments.", "The measured direction of the moments of its Nd atoms is in the basal plane, from the magnetic anisotropy, on a single crystal (quoted by Rai et al., arXiv:2012.10499, 2020). The calculation holds the 4f electrons of Nd in the core, and so leaves out their moments.", "A real order can be non-collinear, or repeat over a longer distance than any of the few arrangements that are calculated."], "notes_on_the_results": {"notes": ["Learned potentials relaxed some other structures of this formula and put them higher, and DFT didn't calculate them, so one may still be lower. The nearest is in space group Cmmm, and is estimated to lie about 30 meV per atom higher.", "The relaxed crystal is itself among the listed phases, one from the Materials Project, and the Materials Project or the COD lists a sample in its space group.", "No lower state came from starting with parallel or opposed spins."]}, "run_times": {"relaxation_and_ground_state": ["Our DFT code, r²SCAN single point, 11 runs: from 7 s (5 atoms, 400 k-points, light settings) to 39 s (10 atoms, 216 k-points, spin-polarised, light settings) on 4 vCPUs (AMD EPYC), summing to 2.5 min.", "Our DFT code, r²SCAN single point (10 atoms, 256 k-points, spin-polarised, light settings): 19 s on 16 vCPUs (AMD EPYC).", "Our DFT code, r²SCAN relaxation (5 atoms, 400 k-points, 5 steps): 14 s on 4 vCPUs (AMD EPYC).", "Our DFT code, r²SCAN single point with band energies (5 atoms, 512 k-points, bands at 210 k-points): 19 s on 4 vCPUs (AMD EPYC).", "Together these used 17 vCPU-minutes."]}}